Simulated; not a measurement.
{"formula": "ZnP4", "space_group": "P4_12_12", "property": "point defect", "of": {"defect": "P vacancy", "site": ["P", "8b", 0.0122, 0.8988, 0.1251]}, "method": {"name": "HSE06 supercell at one k-point, with the atoms held where r²SCAN left them after a search in PBEsol, and corrected for its size", "program": "VASP 6.6.1, with our DFT code for the band gap and the permittivities, and pydefect 0.10.1 for the correction"}, "notes": ["Only the nearest neighbours are listed, so longer bonds may be left out.", "The remaining notes are on the crystal's structure and ground state.", "The gap in r²SCAN is typically 20 to 30% too narrow, by our tests."], "caution": "Some of these results are doubtful; see the notes after them.", "values": {"host_band_gap_eV": 1.55, "stable_charges": null, "transition_levels": [{"charges": "+1/-1", "above_valence_band_eV": null, "below_conduction_band_eV": null}]}, "structure": {"cell": {"a": 5.021, "c": 14.531}, "sites": [["Zn", "4a", 0.1969, 0.1969, 0], ["P", "8b", 0.0122, 0.8988, 0.1251], ["P", "8b", 0.0748, 0.6813, 0.799]], "relaxed_in": "r²SCAN", "starting_structure": "a calculated one from the Materials Project"}, "ground_state": {"method": "r²SCAN", "program": "our DFT code", "energy_above_hull_meV_per_atom": 49, "magnetic_order": "none"}, "notes_on_the_results": {"notes": ["Charges from +3 to −1 were calculated, in a supercell of 80 atoms whose images lie 10.0 Å apart. There, at one mean-value k-point, away from Γ, VASP relaxed 16 defect structures with PBEsol, and then, with r²SCAN, the best at each charge that the defect held. A relaxation stops, often at its first step in the second functional, once it is predicted to gain under 4 meV more in the first or 8 meV in the second, and that gain is counted. One that runs out of steps may have up to 50 meV left. The size correction (after Kumagai and Oba) uses a static permittivity of 18 to 76 by axis. Of two sites it is on the one that is lowest at a charge of +1, by 0.20 eV in PBEsol. Its other charges were started only there, and on another site its levels may differ.", "VASP then ran HSE06 on two of the defect's structures and on the perfect cell, with the atoms held. Those are the states that were stable in r²SCAN or might become so, and the hybrid hasn't tested any other charge. The valence-band top is the perfect cell's highest level, moved by r²SCAN's step from its k-point to the true top, and the gap of 1.6 eV is HSE06's by our DFT code.", "As the Fermi level rises through the gap, the defect's charge seems to go from +1 to −1. (+1/−1) isn't settled: at a charge of 0, not every starting structure settled in the search for a distortion that traps its electron. Whatever that state's energy, the charges +1 and −1 cross 0.82 eV above the valence-band top and 0.74 eV below the conduction-band bottom, so the donor level is at least that deep. The charge of −1 may not be stable at all, since the state at a charge of 0 may lie lower.", "Counting from the valence-band top, the study from r²SCAN's energies, in the same gap, has (+1/−1) unsettled at 0.80 eV.", "At a charge of +1, one P atom nearby moves 1.0 Å, to lie between two empty sites, and then has 3 P at 2.22 to 2.35 Å. At a charge of −1, its 2 nearest P (at first 2.19 Å away) move about 0.15 Å inwards, and its 2 nearest Zn (at first 2.54 Å away) move about 0.3 Å outwards.", "Not every starting structure settled in the search for a distortion that traps an electron at a charge of +1, so a lower state at a charge of 0 may have been missed.", "The study in r²SCAN has these doubts, which the hybrid hasn't tested. A separate search, for the crystal's doping limits, found this defect lower, with a formation energy at the valence-band top of 4.74 eV at a charge of −3, though perhaps on another site. So a stable charge or a level may be missing or wrong here."], "on_the_method": {"known_error": "This sort of defect wasn't checked systematically, but donors' levels deeper than 0.1 eV were 0.3 eV from measured ones on average, and anion vacancies' 0.5 eV."}}, "run_times": {"this_property": ["Our DFT code, r²SCAN single point (20 atoms, 32 k-points): 12 s on 4 vCPUs (AMD EPYC).", "Our DFT code, HSE06 single point with band energies (20 atoms, 50 k-points, bands at 4 k-points): 4.1 min on 16 vCPUs (AMD EPYC).", "Our DFT code, r²SCAN single point with band energies (20 atoms, 50 k-points, bands at 4 k-points): 13 s on 4 vCPUs (AMD EPYC).", "Our DFT code, r²SCAN DFPT Γ-point phonons, permittivity and Born charges with their ground state (20 atoms, 72 k-points, further k-points of its own for the field's response): 92 s on 16 vCPUs (AMD EPYC).", "Our DFT code, r²SCAN DFPT Γ-point phonons with their ground state (20 atoms, 256 k-points): 2.6 min on 16 vCPUs (AMD EPYC).", "pydefect, finite-size charge corrections, 17 runs: 2 to 4 s each on 4 vCPUs (AMD EPYC), summing to 51 s.", "Its runs, timed or not, include those on the perfect crystal, and the semilocal search for the defect's structures."]}}